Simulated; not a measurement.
{"series": "Light impurities in Ti, at vacancies", "what_changes": "the guest", "about": "These values are gathered from the members' own records, and the series may have further members that aren't given here. A pair of members is compared in the methods that have both. The methods disagree on it if two put it in opposite orders, each by more than any stated margin, and it's otherwise too close to tell if one is within that margin. Signs are counted likewise. A percentage is null where the mean size is within the margin. Agreement between methods doesn't show that they're right.", "quantities": [{"quantity": "the static solution energy from the guest's element, with the removed atom going to its own pure element, in eV", "methods_and_checks": [{"for": ["H"], "about": "Calculated in VASP, in an ideal crystal, at r²SCAN's structures, which began from learned potentials' searches. The other methods are single points. A check against measurements of hydrogen in metals met our marks for the heats of solution, solubilities and vacancies' binding or dissociation energies."}, {"for": ["He"], "about": "Calculated in VASP, in an ideal crystal, at r²SCAN's structures, which began from learned potentials' searches. The other methods are single points. A check against measurements of helium in metals had too few cases for a verdict."}, {"for": ["B", "C", "N", "O"], "about": "Calculated in VASP, in an ideal crystal, at r²SCAN's structures, which began from learned potentials' searches. The other methods are single points. A check against measurements of B, C, N or O in metals missed our marks for the heats of solution."}, {"for": ["F", "P", "S", "Cl", "Ar", "Br"], "about": "Calculated in VASP, in an ideal crystal, at r²SCAN's structures, which began from learned potentials' searches. The other methods are single points. We found no sound measurement for this sort of guest and host, so these values are unchecked."}], "members": [{"member": "H", "note": "The guest's element is taken as H₂ gas.", "r²SCAN": 1.52, "r²SCAN+rVV10": 1.57, "PBEsol": 1.37, "RPBE": 1.51}, {"member": "He", "note": "The guest's element is taken as He gas.", "r²SCAN": 3.91, "r²SCAN+rVV10": 3.97, "PBEsol": 3.69, "RPBE": 3.72}, {"member": "B", "note": "The guest's element is taken as α-rhombohedral B.", "r²SCAN": 0.85, "r²SCAN+rVV10": 0.82, "PBEsol": 0.67, "RPBE": 0.92}, {"member": "C", "note": "The guest's element is taken as diamond, which is not its standard state. The guest is hardly bound, or repelled, at the places tried near that vacancy, and one further off may bind it more.", "r²SCAN": 0.4, "r²SCAN+rVV10": 0.51, "PBEsol": 0.57, "RPBE": 0.37}, {"member": "N", "note": "The guest's element is taken as N₂ gas. The guest is hardly bound, or repelled, at the places tried near that vacancy, and one further off may bind it more.", "r²SCAN": -1.77, "r²SCAN+rVV10": -1.82, "PBEsol": -1.84, "RPBE": -1.22}, {"member": "O", "note": "The guest's element is taken as O₂ gas. The guest is hardly bound, or repelled, at the places tried near that vacancy, and one further off may bind it more.", "r²SCAN": -3.7, "r²SCAN+rVV10": -3.73, "PBEsol": -3.58, "RPBE": -3.07}, {"member": "F", "note": "The guest's element is taken as F₂ gas.", "r²SCAN": -2.28, "r²SCAN+rVV10": -2.29, "PBEsol": -1.98, "RPBE": -1.68}, {"member": "P", "note": "The guest's element is taken as P₂ gas, which is not its standard state.", "r²SCAN": -2.77, "r²SCAN+rVV10": -2.99, "PBEsol": -3.14, "RPBE": -2.22}, {"member": "S", "note": "The guest's element is taken as S₂ gas, which is not its standard state.", "r²SCAN": -1.81, "r²SCAN+rVV10": -2.01, "PBEsol": -2.23, "RPBE": -1.28}, {"member": "Cl", "note": "The guest's element is taken as Cl₂ gas.", "r²SCAN": 0.53, "r²SCAN+rVV10": 0.42, "PBEsol": 0.41, "RPBE": 0.92}, {"member": "Ar", "note": "The guest's element is taken as Ar gas.", "r²SCAN": 5.89, "r²SCAN+rVV10": 5.79, "PBEsol": 5.48, "RPBE": 5.9}, {"member": "Br", "note": "The guest's element is taken as Br₂ gas, which is not its standard state.", "r²SCAN": 0.89, "r²SCAN+rVV10": 0.7, "PBEsol": 0.49, "RPBE": 1.18}], "agreement": {"margin": 0.03, "all methods": {"on_each_member's_sign": {"agree": 12, "disagree": 0}, "on_each_pair's_order": {"agree": 61, "disagree": 4, "too_close_to_tell": 1}}, "r²SCAN+rVV10 against r²SCAN": {"on_each_member's_sign": {"agree": 12, "disagree": 0}, "on_each_pair's_order": {"agree": 64, "disagree": 2}, "mean_difference": -0.06, "mean_absolute_difference_as_percent_of_the_mean_size": 4.4, "mean_absolute_difference_in_changes_between_members_as_percent_of_their_mean_size": 3.9}, "PBEsol against r²SCAN": {"on_each_member's_sign": {"agree": 12, "disagree": 0}, "on_each_pair's_order": {"agree": 62, "disagree": 4}, "mean_difference": -0.146, "mean_absolute_difference_as_percent_of_the_mean_size": 11.1, "mean_absolute_difference_in_changes_between_members_as_percent_of_their_mean_size": 8.7}, "RPBE against r²SCAN": {"on_each_member's_sign": {"agree": 12, "disagree": 0}, "on_each_pair's_order": {"agree": 65, "disagree": 0, "too_close_to_tell": 1}, "mean_difference": 0.283, "mean_absolute_difference_as_percent_of_the_mean_size": 14.6, "mean_absolute_difference_in_changes_between_members_as_percent_of_their_mean_size": 10.7}}}, {"quantity": "the static binding energy of an interstitial guest to the vacancy, positive where they attract, in eV", "methods_and_checks": [{"for": ["H"], "about": "Calculated in VASP, in an ideal crystal, at r²SCAN's structures, which began from learned potentials' searches. The other methods are single points. A check against measurements of hydrogen in metals met our marks for the heats of solution, solubilities and vacancies' binding or dissociation energies."}, {"for": ["He"], "about": "Calculated in VASP, in an ideal crystal, at r²SCAN's structures, which began from learned potentials' searches. The other methods are single points. A check against measurements of helium in metals had too few cases for a verdict."}, {"for": ["B", "C", "N", "O"], "about": "Calculated in VASP, in an ideal crystal, at r²SCAN's structures, which began from learned potentials' searches. The other methods are single points. A check against measurements of B, C, N or O in metals missed our marks for the heats of solution."}, {"for": ["F", "P", "S", "Cl", "Ar", "Br"], "about": "Calculated in VASP, in an ideal crystal, at r²SCAN's structures, which began from learned potentials' searches. The other methods are single points. We found no sound measurement for this sort of guest and host, so these values are unchecked."}], "members": [{"member": "H", "r²SCAN": 0.28, "r²SCAN+rVV10": 0.28, "PBEsol": 0.23, "RPBE": 0.25}, {"member": "He", "r²SCAN": 1.28, "r²SCAN+rVV10": 1.29, "PBEsol": 1.22, "RPBE": 1.32}, {"member": "B", "r²SCAN": 1.07, "r²SCAN+rVV10": 1.21, "PBEsol": 1.34, "RPBE": 0.8}, {"member": "C", "note": "The guest is hardly bound, or repelled, at the places tried near that vacancy, and one further off may bind it more.", "r²SCAN": -0.02, "r²SCAN+rVV10": -0.02, "PBEsol": -0.02, "RPBE": -0.01}, {"member": "N", "note": "The guest is hardly bound, or repelled, at the places tried near that vacancy, and one further off may bind it more.", "r²SCAN": -0.13, "r²SCAN+rVV10": -0.13, "PBEsol": -0.11, "RPBE": -0.12}, {"member": "O", "note": "The guest is hardly bound, or repelled, at the places tried near that vacancy, and one further off may bind it more.", "r²SCAN": -0.03, "r²SCAN+rVV10": -0.04, "PBEsol": -0.06, "RPBE": 0.03}, {"member": "F", "r²SCAN": 0.64, "r²SCAN+rVV10": 0.63, "PBEsol": 0.63, "RPBE": 0.66}, {"member": "P", "r²SCAN": 2.98, "r²SCAN+rVV10": 3.15, "PBEsol": 3.22, "RPBE": 2.65}, {"member": "S", "r²SCAN": 1.46, "r²SCAN+rVV10": 1.6, "PBEsol": 1.68, "RPBE": 1.22}, {"member": "Cl", "r²SCAN": 1.13, "r²SCAN+rVV10": 1.16, "PBEsol": 1.07, "RPBE": 1.12}, {"member": "Ar", "r²SCAN": 2.56, "r²SCAN+rVV10": 2.59, "PBEsol": 2.43, "RPBE": 2.78}, {"member": "Br", "r²SCAN": 2.7, "r²SCAN+rVV10": 2.83, "PBEsol": 2.82, "RPBE": 2.65}], "agreement": {"margin": 0.03, "all methods": {"on_each_member's_sign": {"agree": 10, "disagree": 0, "too_close_to_tell": 2}, "on_each_pair's_order": {"agree": 59, "disagree": 6, "too_close_to_tell": 1}}, "r²SCAN+rVV10 against r²SCAN": {"on_each_member's_sign": {"agree": 10, "disagree": 0, "too_close_to_tell": 2}, "on_each_pair's_order": {"agree": 64, "disagree": 1, "too_close_to_tell": 1}, "mean_difference": 0.0525, "mean_absolute_difference_as_percent_of_the_mean_size": 4.7, "mean_absolute_difference_in_changes_between_members_as_percent_of_their_mean_size": 6.0}, "PBEsol against r²SCAN": {"on_each_member's_sign": {"agree": 10, "disagree": 0, "too_close_to_tell": 2}, "on_each_pair's_order": {"agree": 63, "disagree": 2, "too_close_to_tell": 1}, "mean_difference": 0.0442, "mean_absolute_difference_as_percent_of_the_mean_size": 8.5, "mean_absolute_difference_in_changes_between_members_as_percent_of_their_mean_size": 11.9}, "RPBE against r²SCAN": {"on_each_member's_sign": {"agree": 10, "disagree": 0, "too_close_to_tell": 2}, "on_each_pair's_order": {"agree": 61, "disagree": 3, "too_close_to_tell": 2}, "mean_difference": -0.0475, "mean_absolute_difference_as_percent_of_the_mean_size": 9.0, "mean_absolute_difference_in_changes_between_members_as_percent_of_their_mean_size": 13.5}}}]}